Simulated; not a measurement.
{"material": "amorphous Zr₀.₉Sc₀.₁O₁.₉₅ on InAs", "family": "amorphous insulators on silicon, germanium and other cubic channels", "design": {"channel": "InAs", "host": "Zr", "guest": "Sc", "share": 0.1, "nitrogen": 0}, "what": "one cell of amorphous Zr₀.₉Sc₀.₁O₁.₉₅", "formula": "Sc4Zr31O68", "method": "Quenched from the melt with the learned potential PET-MAD, which also gave the vibrations, and relaxed with its cell in r²SCAN (our DFT code). The gap with vibrations is from one snapshot, so its difference from the gap at rest is noisy. A gap is at Γ. It passes over one filled level for every 20 anions, and up to as many empty ones that are spread over fewer than ten atoms. The optical permittivity is from r²SCAN in VASP.", "check_against_measurements": {"summary": "This method failed its check, against internal photoemission from one group on 12 channels and photoemission from seven groups on silicon. Between channels, a change in the insulator's conduction edge over the channel's valence edge was 0.68 eV off (root mean square), where 0.5 was allowed and predicting no change gives 0.70. A change of insulator was 0.69 eV off for electrons, against 0.64, and 0.87 for holes, against 0.92. Without silica, both were about twice as far off as predicting no change. Against internal photoemission, the conduction edges of insulators other than silica lay 0.5 eV too low on silicon, on average, and 0.5 eV too high on germanium. Barriers for holes were 0.7 eV too high on average, and Al₂O₃'s and HfO₂'s on silicon 0.9 to 2.3 eV too high. Nine of the alloy channels weren't compared, SiGe among them. The channel's gap, which the barrier for electrons subtracts, is unchecked, as are the density, the permittivity and the bonds.", "properties": {}}, "caveats": ["By our own rule, a cell is partly crystallised if its cations' strongest Bragg peak is over half a perfect crystal's. Glassy ones have 0.15 to 0.4 of it, and some lie between.", "The hybrid's gaps of these glasses can miss those of real films by about 2 eV either way. Silica's is 9.9 eV against a measured 8.9 (Afanas'ev and Stesmans, 2000)."], "quench_ps": 13.8, "partly_crystallised": false, "density_g_cm3": 5.231, "optical_permittivity_zz": 4.615, "gap_ev": {"r2scan": 4.214, "hse06": 5.303, "dielectric_dependent_pbe0": 5.751, "dielectric_dependent_pbe0_with_vibrations": 5.587}, "cations": {"Sc": {"anions_around": 5.75, "median_bond_angstrom": 2.081}, "Zr": {"anions_around": 6.677, "median_bond_angstrom": 2.128}}, "largest_force_left_ev_angstrom": 0.032, "structure_from_learned_potential": {"lattice_angstrom": [[10.967, 0.0, 0.0], [0.0, 10.967, 0.0], [0.0, 0.0, 10.967]], "sites_fractional": [["Sc", 0.697, 0.5323, 0.7461], ["O", 0.6446, 0.3198, 0.1607], ["Zr", 0.2364, 0.2376, 0.3283], ["Zr", 0.2528, 0.4472, 0.1391], ["Zr", 0.7566, 0.6234, 0.4137], ["Zr", 0.2279, 0.0933, 0.5881], ["O", 0.0559, 0.7849, 0.3633], ["O", 0.1179, 0.0794, 0.283], ["O", 0.9286, 0.0749, 0.1006], ["O", 0.5158, 0.5295, 0.4363], ["O", 0.5669, 0.5486, 0.0216], ["O", 0.3638, 0.6842, 0.5178], ["Zr", 0.9614, 0.5076, 0.9394], ["O", 0.636, 0.5865, 0.2548], ["Zr", 0.1829, 0.9097, 0.3114], ["O", 0.8713, 0.5681, 0.781], ["O", 0.3706, 0.3367, 0.4378], ["Zr", 0.7872, 0.0478, 0.6974], ["O", 0.1014, 0.6017, 0.8466], ["Zr", 0.4456, 0.6513, 0.9159], ["Sc", 0.6213, 0.7705, 0.6333], ["Zr", 0.9634, 0.7383, 0.2065], ["O", 0.3479, 0.8384, 0.2813], ["O", 0.9057, 0.6759, 0.5357], ["O", 0.0471, 0.6222, 0.0752], ["O", 0.7607, 0.8853, 0.583], ["Zr", 0.5411, 0.9641, 0.8452], ["O", 0.1364, 0.2298, 0.4832], ["O", 0.9935, 0.4452, 0.5279], ["O", 0.1137, 0.1673, 0.7096], ["O", 0.8981, 0.241, 0.4243], ["Zr", 0.4931, 0.1567, 0.4858], ["O", 0.1999, 0.2515, 0.1341], ["O", 0.1124, 0.4009, 0.9939], ["Zr", 0.9277, 0.1139, 0.2902], ["Zr", 0.7092, 0.9368, 0.3987], ["O", 0.6088, 0.1139, 0.7687], ["O", 0.5712, 0.3148, 0.6007], ["O", 0.1547, 0.422, 0.2978], ["Zr", 0.1618, 0.7357, 0.9733], ["Zr", 0.8025, 0.9757, 0.0017], ["O", 0.9154, 0.5763, 0.2877], ["Zr", 0.6946, 0.3963, 0.0083], ["O", 0.0432, 0.4011, 0.7636], ["O", 0.5789, 0.6616, 0.7841], ["Zr", 0.4915, 0.2742, 0.7821], ["O", 0.3899, 0.9962, 0.9473], ["O", 0.8748, 0.338, 0.9736], ["O", 0.3928, 0.157, 0.6473], ["O", 0.2121, 0.5048, 0.6343], ["Zr", 0.3807, 0.4822, 0.5572], ["Zr", 0.6723, 0.6895, 0.1008], ["O", 0.1134, 0.8387, 0.1473], ["O", 0.1486, 0.1157, 0.9575], ["O", 0.3811, 0.5596, 0.2384], ["O", 0.0538, 0.8554, 0.9027], ["O", 0.9627, 0.977, 0.6648], ["Zr", 0.0717, 0.0153, 0.8205], ["O", 0.7713, 0.437, 0.4069], ["O", 0.6459, 0.38, 0.8326], ["O", 0.3353, 0.761, 0.0408], ["Zr", 0.44, 0.8971, 0.1139], ["Zr", 0.5247, 0.4217, 0.2823], ["O", 0.8028, 0.7819, 0.3137], ["O", 0.3074, 0.2797, 0.8555], ["O", 0.3084, 0.527, 0.9729], ["O", 0.8928, 0.0793, 0.8674], ["O", 0.6897, 0.5999, 0.5861], ["O", 0.7245, 0.9162, 0.8294], ["Zr", 0.282, 0.7987, 0.6498], ["O", 0.5649, 0.8014, 0.211], ["Zr", 0.7334, 0.2873, 0.5115], ["Sc", 0.5913, 0.1355, 0.2036], ["O", 0.8273, 0.8057, 0.0753], ["Zr", 0.0217, 0.5754, 0.6584], ["O", 0.3039, 0.716, 0.8086], ["Zr", 0.9668, 0.4123, 0.3481], ["O", 0.2302, 0.9606, 0.7275], ["O", 0.4156, 0.4536, 0.7375], ["O", 0.9072, 0.9786, 0.4145], ["Zr", 0.4627, 0.6966, 0.344], ["O", 0.4784, 0.8772, 0.6918], ["O", 0.63, 0.0182, 0.045], ["Zr", 0.0235, 0.2303, 0.0373], ["O", 0.8342, 0.2351, 0.6602], ["O", 0.6857, 0.0998, 0.5279], ["O", 0.5903, 0.2599, 0.3658], ["O", 0.4077, 0.0765, 0.1659], ["O", 0.3899, 0.3306, 0.1882], ["O", 0.7978, 0.5548, 0.0316], ["O", 0.1791, 0.9251, 0.5033], ["Sc", 0.0089, 0.2833, 0.6199], ["O", 0.3273, 0.0989, 0.4177], ["O", 0.5477, 0.0217, 0.3605], ["Zr", 0.2254, 0.4412, 0.8187], ["O", 0.9671, 0.286, 0.2078], ["O", 0.5549, 0.7968, 0.9802], ["O", 0.5024, 0.2344, 0.9658], ["Zr", 0.9775, 0.8454, 0.5305], ["O", 0.7518, 0.0603, 0.2569], ["O", 0.6062, 0.771, 0.4465], ["Zr", 0.3351, 0.1686, 0.0146], ["O", 0.1056, 0.7426, 0.637]]}, "structure_after_r2scan": {"lattice_angstrom": [[10.765, 0.056, -0.144], [0.056, 11.037, -0.323], [-0.144, -0.323, 10.955]], "sites_fractional": [["Sc", 0.6806, 0.5042, 0.7303], ["O", 0.649, 0.3276, 0.1577], ["Zr", 0.2234, 0.2399, 0.3262], ["Zr", 0.25, 0.4538, 0.1358], ["Zr", 0.753, 0.6122, 0.4187], ["Zr", 0.2298, 0.1007, 0.5825], ["O", 0.0637, 0.7738, 0.3611], ["O", 0.1055, 0.0822, 0.2827], ["O", 0.9211, 0.0729, 0.094], ["O", 0.5111, 0.5321, 0.4461], ["O", 0.578, 0.5696, 0.0287], ["O", 0.3538, 0.6895, 0.5182], ["Zr", 0.9652, 0.507, 0.9399], ["O", 0.6196, 0.5895, 0.2614], ["Zr", 0.1743, 0.9141, 0.3135], ["O", 0.8577, 0.5571, 0.7909], ["O", 0.3634, 0.3487, 0.4178], ["Zr", 0.788, 0.0547, 0.6832], ["O", 0.0943, 0.6105, 0.8516], ["Zr", 0.4495, 0.6585, 0.9196], ["Sc", 0.6396, 0.7731, 0.6565], ["Zr", 0.9647, 0.7197, 0.2081], ["O", 0.3397, 0.8406, 0.2797], ["O", 0.91, 0.6811, 0.5344], ["O", 0.0712, 0.615, 0.0821], ["O", 0.7715, 0.8898, 0.5699], ["Zr", 0.5514, 0.9863, 0.8657], ["O", 0.1382, 0.2433, 0.4888], ["O", 0.9666, 0.446, 0.5378], ["O", 0.123, 0.1782, 0.7121], ["O", 0.8996, 0.2358, 0.4236], ["Zr", 0.4933, 0.1301, 0.4654], ["O", 0.1972, 0.2486, 0.1373], ["O", 0.1164, 0.3937, 0.9889], ["Zr", 0.9109, 0.1043, 0.2835], ["Zr", 0.7006, 0.9186, 0.3909], ["O", 0.6143, 0.1118, 0.7524], ["O", 0.6062, 0.3471, 0.6261], ["O", 0.1479, 0.4216, 0.2976], ["Zr", 0.1546, 0.7473, 0.977], ["Zr", 0.8425, 0.9487, 0.9695], ["O", 0.9185, 0.567, 0.3012], ["Zr", 0.7045, 0.4225, 0.0263], ["O", 0.0431, 0.408, 0.7657], ["O", 0.5674, 0.6444, 0.779], ["Zr", 0.5009, 0.2705, 0.7793], ["O", 0.3833, 0.9853, 0.9604], ["O", 0.8743, 0.3442, 0.9733], ["O", 0.403, 0.1667, 0.6277], ["O", 0.1971, 0.5169, 0.634], ["Zr", 0.3626, 0.4892, 0.5484], ["Zr", 0.6792, 0.707, 0.122], ["O", 0.0991, 0.8415, 0.1463], ["O", 0.1512, 0.1165, 0.9546], ["O", 0.3687, 0.5618, 0.2492], ["O", 0.0332, 0.8729, 0.9055], ["O", 0.9722, 0.9942, 0.6483], ["Zr", 0.0802, 0.0194, 0.8069], ["O", 0.7516, 0.4271, 0.3901], ["O", 0.6264, 0.3862, 0.8634], ["O", 0.3283, 0.7612, 0.0491], ["Zr", 0.4344, 0.8966, 0.1251], ["Zr", 0.5203, 0.4183, 0.2897], ["O", 0.7915, 0.7601, 0.2974], ["O", 0.3244, 0.2819, 0.8675], ["O", 0.3141, 0.5294, 0.9677], ["O", 0.9032, 0.0861, 0.8582], ["O", 0.7073, 0.603, 0.5952], ["O", 0.7291, 0.9055, 0.807], ["Zr", 0.2915, 0.8043, 0.6615], ["O", 0.5697, 0.8207, 0.2319], ["Zr", 0.7301, 0.2848, 0.5011], ["Sc", 0.6091, 0.1463, 0.1468], ["O", 0.8393, 0.8025, 0.0753], ["Zr", 0.0128, 0.5857, 0.6654], ["O", 0.2981, 0.7252, 0.8178], ["Zr", 0.9663, 0.4063, 0.3524], ["O", 0.2458, 0.9763, 0.7238], ["O", 0.3993, 0.4339, 0.7194], ["O", 0.9086, 0.9617, 0.3896], ["Zr", 0.4593, 0.7012, 0.3557], ["O", 0.4847, 0.8697, 0.7139], ["O", 0.6703, 0.0149, 0.021], ["Zr", 0.0146, 0.2277, 0.0366], ["O", 0.8351, 0.2341, 0.6572], ["O", 0.6896, 0.102, 0.514], ["O", 0.5796, 0.2519, 0.3637], ["O", 0.4348, 0.0846, 0.1711], ["O", 0.3994, 0.3425, 0.1525], ["O", 0.82, 0.5681, 0.0633], ["O", 0.175, 0.931, 0.5028], ["Sc", 0.0056, 0.2872, 0.6224], ["O", 0.3148, 0.0962, 0.4034], ["O", 0.5204, 0.962, 0.4235], ["Zr", 0.2278, 0.438, 0.8174], ["O", 0.9554, 0.2792, 0.2065], ["O", 0.557, 0.8033, 0.9958], ["O", 0.5145, 0.1779, 0.9509], ["Zr", 0.9827, 0.8461, 0.5254], ["O", 0.7232, 0.0569, 0.263], ["O", 0.6145, 0.7538, 0.4595], ["Zr", 0.3336, 0.1673, 0.0139], ["O", 0.1031, 0.758, 0.6508]]}, "run_times": ["r²SCAN and HSE06 on the channel's crystal in our DFT code (8 atoms): 52 s on 16 vCPUs (AMD EPYC).", "melt, quench and vibrations of the glass with PET-MAD, 6 runs (103 atoms): 1,187 to 2,094 s each on 4 vCPUs (AMD EPYC, Intel Xeon).", "r²SCAN relaxation of the glass in our DFT code, 6 runs (103 atoms): 127 to 1,680 s each on 16 vCPUs (AMD EPYC, Intel Xeon).", "levels of the glass in our DFT code, once with HSE06 and twice with dielectric-dependent PBE0, 6 runs (103 atoms): 206 to 635 s each on 16 vCPUs (AMD EPYC, Intel Xeon).", "melt and quench of the insulator on the channel with PET-MAD, 10 runs (262 atoms): 1,004 to 2,308 s each on 16 vCPUs (AMD EPYC).", "r²SCAN relaxation of the stack in our DFT code, 10 runs (262 atoms): 303 to 997 s each on 16 vCPUs (AMD EPYC, Intel Xeon)."]}